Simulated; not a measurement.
{"formula": "SrVSiO5", "space_group": "C2/c", "property": "effective masses", "method": {"name": "r²SCAN+U without spin–orbit coupling or phonons, as the bare bands' conductivity masses, averaged over each edge's carriers at 300 K", "program": "The DFT code and BoltzTraP2 26.3.1"}, "notes": ["A carrier's mass is the harmonic mean over directions.", "The distance to the next band is the least at one k-point, among the states within 0.1 eV of the edge.", "The moments are held in their order, which a real crystal may have lost at 300 K. Another order, even of nearly the same energy, can halve or double a heavy mass.", "Values are capped at 50 mₑ. A heavier mass is only rough, and the interpolation's noise can make it far too light.", "These masses can depend strongly on the U, and with the same U two codes differed by a quarter in one of our tests. Real carriers in such a crystal may hop as small polarons, which are left out.", "The remaining notes are on the crystal's structure and ground state.", "r²SCAN+U can choose the wrong magnetic order, or give one to a crystal that really has none.", "A U can give moments to a compound with one d electron that really has none, as it does the metal SrVO₃, and VO₂, whose ions really pair."], "caution": "Some of these results are doubtful; see the notes after them.", "structure": {"cell": {"a": 6.655, "b": 8.904, "c": 6.986, "beta": 113.24}, "sites": [["Sr", "4e", 0, 0.3337, 0.25], ["V", "4a", 0, 0, 0], ["Si", "4e", 0, 0.6873, 0.25], ["O", "4e", 0, 0.0552, 0.25], ["O", "8f", 0.0948, 0.2073, 0.6118], ["O", "8f", 0.1893, 0.4249, 0.9057]], "relaxed_in": "r²SCAN+U (U = 1 eV on V)", "starting_structure": "a calculated one from the Alexandria database"}, "values": {"electron_mass_mₑ": 2.1, "electron_masses_by_direction_mₑ": {"along c": 0.72, "normal to the bc plane": 17, "along b": "over 50"}, "electron_density_of_states_mass_mₑ": 7.1, "effective_density_of_conduction_states_at_300_K_per_cm3": 4.7e+20, "distance_to_the_next_conduction_band_of_its_spin_eV": 0.0, "hole_mass_mₑ": 5.1, "hole_masses_by_direction_mₑ": {"at 7° from the normal to the bc plane": 2.2, "along b": 13, "at 7° from c": 18}, "hole_density_of_states_mass_mₑ": 6.0, "effective_density_of_valence_states_at_300_K_per_cm3": 3.7e+20, "distance_to_the_next_valence_band_of_its_spin_eV": 0.05}, "ground_state": {"method": "r²SCAN+U", "program": "dft", "energy_above_hull_meV_per_atom": 11, "magnetic_order": "antiferromagnetic"}, "notes_on_the_results": {"notes": ["Electrons: 0.72 mₑ along c, 16.9 normal to the bc plane and 290 along b, with a harmonic mean of 2.06. Their density-of-states mass, with all bands and valleys, is 7.09 mₑ. At the edge's own wavevector, the next band of its spin lies 0.01 eV higher. Among the states within 0.1 eV of the edge, that vertical distance falls to zero.", "The gap of these bands, 0.88 eV, is well under HSE06's, 2.36, but HSE06 can overstate the gaps of such compounds, so either may be the nearer.", "The magnetic cell is twice as large as the crystal's primitive cell. That folds the bands, so the next band can be the same one, brought from another wavevector."], "on_the_method": {"known_error": "We have no test on magnets or on bands as narrow as its holes', whose masses depend strongly on the functional and the U, and whose real carriers often hop as small polarons."}}, "run_times": {"this_property": ["r²SCAN+U single point with band energies, 5 runs (32 atoms, 120 k-points, spin-polarised): from 36 s (bands at 50 k-points) to 1.8 min (bands at 284 k-points) on 16 vCPUs (AMD EPYC), summing to 6.5 min.", "BoltzTraP2, band interpolation and Boltzmann transport (32 atoms, 8 bands, 553 irreducible k-points): 6 s on 4 vCPUs (AMD EPYC).", "Together these used 1.7 vCPU-hours."]}}